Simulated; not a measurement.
{"formula": "Ti2Ge3Si", "space_group": "C222_1", "property": "plasma frequency and Fermi velocity", "method": {"name": "r²SCAN", "program": "The DFT code and BoltzTraP2 26.3.1", "known_error": "In our tests on 28 metals, its plasma frequencies missed the measured ones by 13% in the median and were mostly too high, most of all in the magnets Fe and FeSn, at 1.7 and 2.6 times the measured."}, "notes": ["BoltzTraP2 interpolated the bands from 496 irreducible k-points. The sums over the Fermi surface are at 300 K, without spin–orbit coupling. The plasma frequency is Drude's, unscreened. All electrons are taken to have one mean free path λ, which isn't calculated. Correlations that make electrons heavier are left out."], "structure": {"cell": {"a": 4.967, "b": 8.526, "c": 8.701}, "sites": [["Ti", "4a", 0.2468, 0, 0], ["Ti", "4b", 0, 0.2484, 0.25], ["Ge", "4b", 0, 0.5824, 0.25], ["Ge", "8c", 0.2443, 0.1661, 0.5032], ["Si", "4b", 0, 0.9156, 0.25]], "relaxed_in": "r²SCAN", "starting_structure": "an ordered model of a disordered alloy, made by putting other elements into a structure from the Materials Project or the Crystallography Open Database and relaxing it with the learned potential PET-OMat"}, "values": {"plasma_frequency_eV": 4.86, "rms_fermi_velocity_1e5_m_per_s": 6.36, "resistivity_times_mean_free_path_1e-16_ohm_m2": 14.4, "lowest_plasma_frequency_eV": 4.7, "highest_plasma_frequency_eV": 5.15, "resistivity_times_mean_free_path_along_best_axis_1e-16_ohm_m2": 12.1, "resistivity_times_mean_free_path_along_worst_axis_1e-16_ohm_m2": 16.3}, "ground_state": {"method": "r²SCAN", "program": "dft", "energy_above_hull_meV_per_atom": 77, "magnetic_order": "none"}, "notes_on_the_results": {"notes": ["The plasma frequency is 5.15 eV along a, 4.70 along c and 4.70 along b, with a root mean square of 4.86.", "The resistivity times λ is 12.1 × 10⁻¹⁶ Ω m² along a, 15.6 along b and 16.3 along c, with a harmonic mean of 14.4."]}, "run_times": {"this_property": ["r²SCAN single point with band energies, 5 runs (12 atoms, 256 k-points): from 11 s (bands at 78 k-points) to 51 s (bands at 320 k-points) on 16 vCPUs, summing to 2.2 min.", "BoltzTraP2, band interpolation and Boltzmann transport, 3 runs (12 atoms): from 10 s (7 bands, 496 irreducible k-points) to 13 s (7 bands, 200 irreducible k-points) on 4 vCPUs (AMD EPYC), summing to 36 s.", "Together these used 38 vCPU-minutes."]}}